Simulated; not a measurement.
{"formula": "Sr3Y2O6", "space_group": "I4/mmm", "property": "band gap", "method": {"name": "HSE06, without phonons or spin–orbit coupling, but for the values that name the coupling", "program": "dft"}, "notes": ["Coordinates of k are in the reciprocal axes of the conventional cell."], "structure": {"cell": {"a": 4.294, "c": 20.371}, "sites": [["Sr", "2a", 0, 0, 0], ["Sr", "4e", 0, 0, 0.1824], ["Y", "4e", 0, 0, 0.4001], ["O", "4e", 0, 0, 0.2966], ["O", "8g", 0, 0.5, 0.0794]], "relaxed_in": "r²SCAN", "starting_structure": "a calculated one from the Open Quantum Materials Database"}, "values": {"band_gap_eV": 4.08, "gap_type": "indirect", "valence_top_at": "zone-boundary point k = (0.5, 0.5, 0)", "conduction_bottom_at": "Γ", "least_direct_gap_eV": 4.39, "least_direct_gap_at": "Γ", "band_gap_with_spin_orbit_eV": 4.08}, "ground_state": {"method": "r²SCAN", "program": "dft", "energy_above_hull_meV_per_atom": 179, "band_gap_eV": 3.23, "magnetic_order": "none"}, "notes_on_the_results": {"notes": ["Spin–orbit coupling doesn't change the gap in r²SCAN on this structure, and so is taken not to change HSE06's."], "on_the_method": {"known_error": "In our tests on crystals other than halides to which it gave 4 to 6 eV, HSE06 missed 14 measured band gaps by 0.4 eV on average, nearly always too narrow, and 28 edges of absorption by as much, either way."}}, "run_times": {"this_property": ["HSE06 single point with band energies (11 atoms, 25 k-points, bands at 4 k-points): 10 s on 16 vCPUs (AMD EPYC).", "r²SCAN+SOC single point with band energies (11 atoms, 64 k-points, with a search for the band edges over many further k-points): 12 s on 16 vCPUs (AMD EPYC).", "Together these used 5.9 vCPU-minutes.", "Of these, the runs added for a study of the band edges with spin–orbit coupling (methods run: r²SCAN+SOC) used 3.2 vCPU-minutes.", "A calculation may also rest on runs that weren't added for it."]}}